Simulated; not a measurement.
{"formula": "Mn5(HAsO4)2(AsO4)2·4H2O", "space_group": "C2/c", "property": "Bader charges", "method": {"name": "r²SCAN+U (U = 1.7 eV on Mn), with Bader's analysis of the density", "program": "our DFT code", "known_error": "In our tests on over 100 crystals, our DFT code's and VASP's mean charges of an element differed by 0.01 e in the median, and by about 0.3 e at most, in perchlorates, where our DFT code's match a calculation with all the electrons."}, "notes": ["Sites are numbered by element in the order of the structure's list, and are given only where an element's atoms differ by 0.05 e or more.", "A Bader charge is not an oxidation state: in a salt it's usually smaller, and in an alloy it also counts how the atoms share the space.", "Our own script averages the atoms' charges, and gives any maximum of the density on a bond between two like atoms of a non-metal or metalloid to those atoms.", "The remaining notes are on the crystal's structure and ground state.", "In our tests on oxides of divalent Mn or Ni, the gap in r²SCAN with a U was mostly too narrow, by up to 1.8 eV.", "r²SCAN+U can choose the wrong magnetic order, or give one to a crystal that really has none."], "caution": "The crystal's structure or ground state is in some doubt; see the notes after the results.", "structure": {"cell": {"a": 18.051, "b": 9.311, "c": 9.824, "beta": 96.2}, "sites": [["Mn", "4e", 0, 0.1035, 0.25], ["Mn", "8f", 0.174, 0.0296, 0.862], ["Mn", "8f", 0.1842, 0.4145, 0.8139], ["H", "8f", 0.0201, 0.2928, 0.0155], ["H", "8f", 0.0374, 0.4518, 0.8567], ["H", "8f", 0.0658, 0.4113, 0.2757], ["H", "8f", 0.2075, 0.3721, 0.525], ["H", "8f", 0.2339, 0.1499, 0.5829], ["As", "8f", 0.0838, 0.1835, 0.5876], ["As", "8f", 0.1595, 0.2614, 0.1251], ["O", "8f", 0.0107, 0.3038, 0.5765], ["O", "8f", 0.0685, 0.2712, 0.1569], ["O", "8f", 0.076, 0.0649, 0.713], ["O", "8f", 0.08, 0.4876, 0.3428], ["O", "8f", 0.0841, 0.1043, 0.4337], ["O", "8f", 0.1639, 0.2381, 0.9541], ["O", "8f", 0.1629, 0.2753, 0.6344], ["O", "8f", 0.2017, 0.1213, 0.2102], ["O", "8f", 0.2061, 0.4114, 0.177], ["O", "8f", 0.2435, 0.4227, 0.4721]], "relaxed_in": "r²SCAN+U (U = 1.7 eV on Mn)", "starting_structure": "a calculated one from the Materials Project"}, "values": {"mean_charges_e": {"Mn": 1.6, "H": 0.64, "As": 2.83, "O": -1.29}, "charges_of_unlike_sites_e": {"O1": -1.24, "O2": -1.28, "O3": -1.29, "O4": -1.29, "O5": -1.29, "O6": -1.31, "O7": -1.28, "O8": -1.3, "O9": -1.29, "O10": -1.29}, "mean_basin_volumes_Å3": {"Mn": 10.5, "H": 1.6, "As": 7.9, "O": 15.5}}, "ground_state": {"method": "r²SCAN+U", "program": "our DFT code", "energy_above_hull_meV_per_atom": 0, "magnetic_order": "ferrimagnetic"}, "notes_on_the_results": {"notes": ["The remaining notes are on the crystal's structure and ground state.", "In rougher runs, whose k-points may differ, another magnetic order lies only 1.9 meV per Mn above the one that is given, and has a gap in r²SCAN+U that is about 0.4 eV narrower."]}, "run_times": {"this_property": ["Our DFT code, r²SCAN+U single point with Bader charges (78 atoms, 48 k-points, spin-polarised): 2.3 min on 16 vCPUs (AMD EPYC)."]}}